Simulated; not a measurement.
{"formula": "Na2Mg(SO3)2·2H2O", "space_group": "P-1", "property": "infrared spectrum", "method": {"name": "r²SCAN+rVV10, from the harmonic vibrations at Γ and the Born charges, with the response to a field in r²SCAN", "program": "dft", "known_error": "In our tests of r²SCAN on 200 measured infrared and Raman lines of 41 crystals, half of the frequencies were within 1.6% and nine in ten within 7%, soft ones worst, but no intensity was compared with a measurement."}, "notes": ["By symmetry, the optical modes are 24Ag, seen in Raman spectra alone; and 24Au, seen in infrared spectra alone.", "Only a few kinds of bond are examined in naming a mode's motion, so it may also stretch others.", "The lines are at their harmonic, transverse frequencies. Stability away from Γ wasn't calculated. Intensities are areas, averaged over directions and for a mole of the formula as it's written. A relative one has the largest as 100, and is null where symmetry forbids the line. Only the main shares of the kinetic energy are given.", "Harmonic stretches of bonds to H lie several per cent above the real ones.", "The remaining notes are on the crystal's structure and ground state.", "The gap in r²SCAN+rVV10 is typically 20 to 30% too narrow, by our tests."], "caution": "Some of these results are doubtful; see the notes after them.", "structure": {"cell": {"a": 5.164, "b": 5.786, "c": 7.448, "alpha": 103.07, "beta": 109.42, "gamma": 106.35}, "sites": [["Na", "2i", 0.1571, 0.4933, 0.8228], ["Mg", "1a", 0, 0, 0], ["H", "2i", 0.2295, 0.2624, 0.3961], ["H", "2i", 0.3562, 0.4585, 0.2999], ["S", "2i", 0.424, 0.0962, 0.7572], ["O", "2i", 0.1792, 0.307, 0.2719], ["O", "2i", 0.2333, 0.7986, 0.14], ["O", "2i", 0.3434, 0.185, 0.9359], ["O", "2i", 0.3553, 0.2723, 0.6376]], "relaxed_in": "r²SCAN+rVV10", "starting_structure": "a calculated one from the Materials Project"}, "values": {"infrared_active_lines": 24, "strongest_line_cm-1": 3296, "its_intensity_km_per_mol": 4516, "total_intensity_km_per_mol": 14967, "highest_polar_longitudinal_frequency_cm-1": 3374, "lines": [{"frequency_cm-1": 117, "symmetry": "Ag", "relative_intensity": null, "raman_active": true, "kinetic_energy": "O 48%, S 28%, Na 22%", "motion": "shifts SO₃ groups"}, {"frequency_cm-1": 127, "symmetry": "Ag", "relative_intensity": null, "raman_active": true, "kinetic_energy": "O 43%, S 33%, Na 23%", "motion": "shifts SO₃ groups"}, {"frequency_cm-1": 138, "symmetry": "Au", "relative_intensity": 2, "raman_active": false, "kinetic_energy": "Na 49%, O 36%"}, {"frequency_cm-1": 140, "symmetry": "Ag", "relative_intensity": null, "raman_active": true, "kinetic_energy": "O 49%, Na 27%, S 23%"}, {"frequency_cm-1": 158, "symmetry": "Ag", "relative_intensity": null, "raman_active": true, "kinetic_energy": "Na 56%, O 39%"}, {"frequency_cm-1": 164, "symmetry": "Au", "relative_intensity": 1, "raman_active": false, "kinetic_energy": "Na 60%, O 27%"}, {"frequency_cm-1": 180, "symmetry": "Ag", "relative_intensity": null, "raman_active": true, "kinetic_energy": "Na 46%, O 42%"}, {"frequency_cm-1": 181, "symmetry": "Au", "relative_intensity": 0, "raman_active": false, "kinetic_energy": "O 79%", "motion": "turns SO₃ groups"}, {"frequency_cm-1": 185, "symmetry": "Ag", "relative_intensity": null, "raman_active": true, "kinetic_energy": "O 65%, Na 17%, S 16%"}, {"frequency_cm-1": 198, "symmetry": "Au", "relative_intensity": 0, "raman_active": false, "kinetic_energy": "O 67%, S 18%"}, {"frequency_cm-1": 209, "symmetry": "Ag", "relative_intensity": null, "raman_active": true, "kinetic_energy": "O 64%, Na 32%"}, {"frequency_cm-1": 210, "symmetry": "Au", "relative_intensity": 0, "raman_active": false, "kinetic_energy": "O 67%, Na 24%", "motion": "turns SO₃ groups"}, {"frequency_cm-1": 234, "symmetry": "Au", "relative_intensity": 4, "raman_active": false, "kinetic_energy": "O 43%, Mg 27%"}, {"frequency_cm-1": 248, "symmetry": "Ag", "relative_intensity": null, "raman_active": true, "kinetic_energy": "O 72%, Na 25%", "motion": "turns SO₃ groups"}, {"frequency_cm-1": 258, "symmetry": "Ag", "relative_intensity": null, "raman_active": true, "kinetic_energy": "O 78%"}, {"frequency_cm-1": 259, "symmetry": "Au", "relative_intensity": 0, "raman_active": false, "kinetic_energy": "O 53%, Na 40%"}, {"frequency_cm-1": 278, "symmetry": "Ag", "relative_intensity": null, "raman_active": true, "kinetic_energy": "O 87%", "motion": "shifts H₂O groups"}, {"frequency_cm-1": 282, "symmetry": "Au", "relative_intensity": 6, "raman_active": false, "kinetic_energy": "O 55%, Na 27%"}, {"frequency_cm-1": 295, "symmetry": "Au", "relative_intensity": 3, "raman_active": false, "kinetic_energy": "O 75%", "motion": "shifts H₂O groups"}, {"frequency_cm-1": 295, "symmetry": "Ag", "relative_intensity": null, "raman_active": true, "kinetic_energy": "O 57%, Na 36%"}, {"frequency_cm-1": 323, "symmetry": "Au", "relative_intensity": 8, "raman_active": false, "kinetic_energy": "Mg 65%, O 30%", "motion": "stretches Mg–O"}, {"frequency_cm-1": 355, "symmetry": "Au", "relative_intensity": 7, "raman_active": false, "kinetic_energy": "Mg 74%, O 20%", "motion": "stretches Mg–O"}, {"frequency_cm-1": 377, "symmetry": "Ag", "relative_intensity": null, "raman_active": true, "kinetic_energy": "O 87%", "motion": "shifts H₂O groups"}, {"frequency_cm-1": 459, "symmetry": "Au", "relative_intensity": 1, "raman_active": false, "kinetic_energy": "O 54%, Mg 40%", "motion": "stretches Mg–O"}, {"frequency_cm-1": 502, "symmetry": "Ag", "relative_intensity": null, "raman_active": true, "kinetic_energy": "O 88%", "motion": "bends SO₃ groups"}, {"frequency_cm-1": 505, "symmetry": "Ag", "relative_intensity": null, "raman_active": true, "kinetic_energy": "O 86%", "motion": "bends SO₃ groups"}, {"frequency_cm-1": 506, "symmetry": "Au", "relative_intensity": 0, "raman_active": false, "kinetic_energy": "O 81%", "motion": "bends SO₃ groups"}, {"frequency_cm-1": 521, "symmetry": "Au", "relative_intensity": 2, "raman_active": false, "kinetic_energy": "O 80%", "motion": "bends SO₃ groups"}, {"frequency_cm-1": 639, "symmetry": "Ag", "relative_intensity": null, "raman_active": true, "kinetic_energy": "O 59%, S 29%", "motion": "bends SO₃ groups"}, {"frequency_cm-1": 649, "symmetry": "Au", "relative_intensity": 6, "raman_active": false, "kinetic_energy": "O 61%, S 31%", "motion": "bends SO₃ groups"}, {"frequency_cm-1": 736, "symmetry": "Ag", "relative_intensity": null, "raman_active": true, "kinetic_energy": "H 85%", "motion": "turns H₂O groups"}, {"frequency_cm-1": 760, "symmetry": "Au", "relative_intensity": 7, "raman_active": false, "kinetic_energy": "H 89%", "motion": "turns H₂O groups"}, {"frequency_cm-1": 852, "symmetry": "Ag", "relative_intensity": null, "raman_active": true, "kinetic_energy": "H 83%", "motion": "turns H₂O groups"}, {"frequency_cm-1": 856, "symmetry": "Ag", "relative_intensity": null, "raman_active": true, "kinetic_energy": "H 76%, O 18%", "motion": "turns H₂O groups"}, {"frequency_cm-1": 881, "symmetry": "Au", "relative_intensity": 2, "raman_active": false, "kinetic_energy": "H 90%", "motion": "turns H₂O groups"}, {"frequency_cm-1": 891, "symmetry": "Au", "relative_intensity": 39, "raman_active": false, "kinetic_energy": "O 48%, S 32%, H 20%", "motion": "stretches S–O antisymmetrically"}, {"frequency_cm-1": 904, "symmetry": "Au", "relative_intensity": 24, "raman_active": false, "kinetic_energy": "H 64%, O 26%", "motion": "turns H₂O groups"}, {"frequency_cm-1": 913, "symmetry": "Ag", "relative_intensity": null, "raman_active": true, "kinetic_energy": "O 49%, S 29%, H 21%", "motion": "stretches S–O antisymmetrically"}, {"frequency_cm-1": 916, "symmetry": "Au", "relative_intensity": 23, "raman_active": false, "kinetic_energy": "O 56%, S 37%", "motion": "stretches S–O antisymmetrically"}, {"frequency_cm-1": 933, "symmetry": "Ag", "relative_intensity": null, "raman_active": true, "kinetic_energy": "O 55%, S 34%", "motion": "stretches S–O antisymmetrically"}, {"frequency_cm-1": 966, "symmetry": "Ag", "relative_intensity": null, "raman_active": true, "kinetic_energy": "O 72%, S 27%", "motion": "stretches S–O"}, {"frequency_cm-1": 969, "symmetry": "Au", "relative_intensity": 3, "raman_active": false, "kinetic_energy": "O 67%, S 24%", "motion": "stretches S–O symmetrically"}, {"frequency_cm-1": 1655, "symmetry": "Au", "relative_intensity": 7, "raman_active": false, "kinetic_energy": "H 94%", "motion": "bends H₂O groups"}, {"frequency_cm-1": 1726, "symmetry": "Ag", "relative_intensity": null, "raman_active": true, "kinetic_energy": "H 94%", "motion": "bends H₂O groups"}, {"frequency_cm-1": 3129, "symmetry": "Ag", "relative_intensity": null, "raman_active": true, "kinetic_energy": "H 92%", "motion": "stretches O–H"}, {"frequency_cm-1": 3163, "symmetry": "Au", "relative_intensity": 84, "raman_active": false, "kinetic_energy": "H 94%", "motion": "stretches O–H"}, {"frequency_cm-1": 3287, "symmetry": "Ag", "relative_intensity": null, "raman_active": true, "kinetic_energy": "H 95%", "motion": "stretches O–H"}, {"frequency_cm-1": 3296, "symmetry": "Au", "relative_intensity": 100, "raman_active": false, "kinetic_energy": "H 94%", "motion": "stretches O–H"}]}, "ground_state": {"method": "r²SCAN+rVV10", "program": "dft", "energy_above_hull_meV_per_atom": 55, "magnetic_order": "none"}, "notes_on_the_results": {"notes": ["The second strongest line, at 3163 cm⁻¹, is 84% as strong as the strongest, so a small error could make them change places.", "The Born charges, as means over directions and each element's atoms, are 1.06 for Na, 2.19 for Mg, 0.70 for H, 2.22 for S and −1.45 for O. A line's dipole needn't follow from the mean Born charges, since their principal values run from 0.23 to 1.47 for H, from 1.18 to 2.87 for S and from −2.82 to −0.82 for O."]}, "run_times": {"this_property": ["r²SCAN+rVV10 finite-difference Γ-point phonons with their ground state (17 atoms, 60 k-points): 2.0 min on 16 vCPUs (AMD EPYC).", "r²SCAN DFPT permittivity and Born charges with their ground state (17 atoms, 60 k-points, further k-points of its own for the field's response): 10 s on 16 vCPUs (AMD EPYC).", "Together these used 34 vCPU-minutes."]}}